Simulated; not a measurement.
{"material": "amorphous Si₇₄H₁₉O₇ at 2.153 g/cm³", "family": "covalent amorphous films", "design": {"base": "Si", "second": "H", "second_percent": 19, "third": "O", "third_percent": 7, "fourth": null, "fourth_percent": 0, "packing": 95}, "nominal_atomic_percent": {"H": 19.0, "O": 7.0, "Si": 74.0}, "method": "Learned potentials (NEPs) cooled 6 melts of about 116 atoms (starting temperature 2100 to 2400 K) at 4.6 to 21 K/ps, at the design's density. Of several coolings of each, the amorphous one of lowest energy was annealed by the learned potential PET-MAD. The amorphous ones were 6 from NEP89. r²SCAN+rVV10 then relaxed each glass's atoms at 0 K. Springs hindered gas molecules from forming while it was hot, and O from bonding to C or H. The density is an input. So fast a quench leaves far more dangling bonds than a real film has, and the composition may really crystallise or unmix. VASP then calculated the cells in r²SCAN+rVV10 at one k-point, without spin. A cell counts as relaxed if no force is over 0.15 eV/Å. A learned potential proposes how the ions follow a strain or a field, and directions in which it slides are pinned. That can leave one cell's modulus a fifth too high. The moduli are Voigt's averages, an upper bound. Neighbours are counted within 0.4 Å of the sum of their covalent radii but not across four-membered rings, and their means are over the atoms other than hydrogen. The mean bond length averages each kind of bond's median, and leaves out bonds to hydrogen. The formation energy is from the elements' crystals and molecules, whose runs had their own cutoff and k-meshes, with no correction. The electrons' responses are plain r²SCAN's. The spectrum is of independent electrons on a finer mesh, with the empty bands raised by HSE06's shift. The index is at 633 nm, from ε∞ in a finite field, with that spectrum's dispersion. A defect's absorption can pull a cell's index below √ε∞.", "check_against_measurements": {"summary": "Against measurements on deposited films, at their measured densities, this method's mean error, and its root-mean-square error in a change, were: Young's modulus 15% high and 31% (9 cases, and 4 with no value); index 31% high and 76% (10 cases, and 7 with no value); dielectric constant κ 4% low and 23% (13 cases, and 1 with no value). Over amorphous materials of all sorts, they were 1% high and 2% for 50 bond lengths, and 1% high and 13% for 53 coordination numbers. The index did no better than predicting no change. No formation energy or thermal conductivity was compared.", "properties": {"Young's modulus": {"bar": "missed, with an error in a change of 31%, against a bar of 22% and 143% for predicting no change", "least_change_taken_as_resolved": "37%"}, "dielectric constant κ": {"bar": "missed, with an error in a change of 23%, against a bar of 15% and 40% for predicting no change", "least_change_taken_as_resolved": "27%"}, "mean bond length": {"bar": "missed, with an error in a change of 2.7% among films, against a bar of 2% and 22% for predicting no change", "least_change_taken_as_resolved": "4%"}, "mean coordination number": {"bar": "missed, with an error in a change of 13% (15% among films), against a bar of 10% and 69% for predicting no change", "least_change_taken_as_resolved": "17%"}}, "failed": {"refractive index": "an error in a change of 76%, against a bar of 3.5% and 18% for predicting no change"}}, "caution": "Some of these results are doubtful; see the notes after them.", "density_g_per_cm3": {"mean": 2.153, "standard_error": 0.0, "cells": 6}, "youngs_modulus_gpa": {"mean": 85.367, "standard_error": 2.334, "cells": 6}, "refractive_index": {"mean": 3.636, "standard_error": 0.034, "cells": 3}, "static_dielectric_constant": {"mean": 12.537, "standard_error": 0.934, "cells": 3}, "mean_coordination": {"mean": 3.822, "standard_error": 0.009, "cells": 6}, "mean_bond_length_angstrom": {"mean": 2.279, "standard_error": 0.001, "cells": 6}, "formation_energy_ev_per_atom": {"mean": -0.079, "standard_error": 0.005, "cells": 6}, "pressure_gpa": {"mean": 1.613, "standard_error": 0.205, "cells": 6}, "reuss_lower_bound_on_youngs_modulus_gpa": 82.571, "neighbours": {"H": {"Si": {"number": 1.0, "median_distance_angstrom": 1.491}}, "O": {"Si": {"number": 2.0, "median_distance_angstrom": 1.641}}, "Si": {"H": {"number": 0.257, "median_distance_angstrom": 1.491}, "O": {"number": 0.187, "median_distance_angstrom": 1.641}, "Si": {"number": 3.548, "median_distance_angstrom": 2.347}}}, "notes_on_the_results": {"remarks": ["Cell 1 gave no response to a field. Its gap in r²SCAN is under 0.25 eV, which is too narrow for a finite field.", "Cell 2's response to a field is kept, but is doubtful. Its gap in r²SCAN is under 0.25 eV on the spectrum's finer mesh, and defect levels often inflate such a cell's ε∞, which here is 10.8.", "Where a cell's gap on that mesh is over 0.25 eV, ε∞ is 12.1, 9.7.", "HSE06's highest filled and lowest empty levels at Γ, which may be a defect's, lie 0.45, 0.52, 0.82, 1.81 eV apart in the cells. It puts the six levels on each side of the gap 0.40 eV further apart, on average, than r²SCAN does.", "The cells' own indices are 3.574, 3.642, 3.700.", "These cells' mean spectrum absorbs at the index's wavelength (α is about 70,000 cm⁻¹), so that figure is the real part."]}, "run_times": ["melt and quenches on learned NEPs in LAMMPS, and an anneal on PET-MAD-S 1.6, 6 runs (115 to 116 atoms): 4,417 to 4,646 s each on 4 vCPUs (AMD EPYC).", "r²SCAN+rVV10 relaxation in VASP, 6 runs (115 to 116 atoms): 727 to 3,616 s each on 16 vCPUs (AMD EPYC, Intel Xeon).", "r²SCAN response to a field in VASP, with no result: 142 s on 16 vCPUs (AMD EPYC).", "r²SCAN+rVV10 elastic constants in VASP, 6 runs (115 to 116 atoms): 1,644 to 3,489 s each on 16 vCPUs (AMD EPYC, Intel Xeon).", "HSE06 levels in VASP, 4 runs (115 to 116 atoms): 125 to 369 s each on 16 vCPUs (AMD EPYC, Intel Xeon).", "r²SCAN optical spectrum in VASP, 4 runs (115 to 116 atoms): 563 to 1,198 s each on 16 vCPUs (AMD EPYC, Intel Xeon).", "r²SCAN response to a field in VASP, 3 runs (115 to 116 atoms): 1,488 to 2,487 s each on 16 vCPUs (AMD EPYC).", "r²SCAN+rVV10 force constants in VASP, 3 runs (115 to 116 atoms): 938 to 1,251 s each on 16 vCPUs (AMD EPYC, Intel Xeon)."]}